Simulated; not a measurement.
{"material": "amorphous Si₆₇C₃₃ at 2.599 g/cm³", "nominal_atomic_percent": {"C": 33.0, "Si": 67.0}, "how_its_cells_were_made": "Learned potentials (NEPs) cooled 6 melts of about 100 atoms (starting temperature 3100 to 3500 K) at 29 to 120 K/ps, at the stated density. Of several coolings of each, the amorphous one of lowest energy was annealed by the learned potential PET-MAD. The amorphous ones were 5 from the NEP fitted to PBEsol. VASP, in r²SCAN+rVV10 without spin, then relaxed each glass's atoms at 0 K. Springs hindered gas molecules from forming while it was hot. The density is an input. So fast a quench leaves far more dangling bonds than a real film has, and the composition may really crystallise or unmix.", "remarks": ["Some of these results are doubtful; see the notes after them."], "cell": "Number 4 of 5. One cell's values scatter about the glass's.", "atoms_in_the_cell": {"C": 33, "Si": 67}, "structure": {"method": "A learned potential's quench, last relaxed in r²SCAN+rVV10 by our DFT code.", "cubic_cell_side_angstrom": 11.333, "positions_angstrom": {"C": [[8.88, 3.72, 6.5], [5.28, 11.2, 5.32], [3.23, 9.03, 6.42], [7.94, 6.41, 6.16], [8.12, 2.95, 10.58], [6.77, 4.86, 8.54], [7.55, 1.78, 4.25], [6.0, 10.85, 2.47], [4.36, 7.01, 8.46], [5.07, 9.81, 9.0], [6.13, 8.42, 6.37], [4.0, 2.43, 6.02], [3.22, 9.82, 3.38], [2.37, 3.9, 4.26], [2.14, 0.41, 5.0], [4.21, 1.52, 3.0], [2.91, 2.4, 0.09], [10.51, 1.49, 5.37], [5.5, 7.93, 2.45], [9.67, 11.25, 2.73], [3.36, 10.62, 0.44], [8.22, 10.82, 5.89], [2.7, 6.9, 3.86], [5.5, 1.24, 0.17], [4.72, 5.47, 5.91], [9.35, 5.66, 9.1], [2.0, 6.19, 6.67], [6.55, 1.91, 7.32], [7.29, 7.8, 8.99], [8.36, 10.63, 8.67], [7.11, 9.64, 11.33], [0.66, 8.87, 4.92], [3.82, 3.98, 8.53]], "Si": [[9.7, 10.93, 10.0], [4.72, 8.59, 7.52], [9.21, 9.36, 2.52], [5.94, 8.22, 0.6], [3.3, 4.08, 10.43], [8.66, 7.16, 10.06], [5.98, 6.44, 9.27], [4.44, 2.41, 1.36], [4.1, 10.98, 2.23], [10.69, 7.93, 3.86], [8.78, 1.11, 1.48], [1.05, 6.48, 2.85], [0.27, 0.1, 2.15], [2.15, 9.66, 7.95], [2.87, 7.67, 9.44], [5.74, 3.3, 8.58], [1.14, 2.32, 0.99], [6.15, 6.69, 5.52], [8.26, 5.16, 7.47], [4.18, 9.2, 10.68], [0.67, 0.58, 6.15], [3.8, 0.84, 10.75], [9.14, 9.72, 7.12], [7.34, 2.85, 5.79], [2.76, 2.94, 7.37], [8.05, 4.6, 9.94], [3.59, 8.12, 2.7], [9.05, 0.54, 4.55], [6.62, 9.9, 5.38], [7.99, 5.31, 2.7], [1.85, 7.66, 0.96], [1.42, 4.47, 5.97], [10.33, 4.5, 5.46], [11.15, 5.22, 9.16], [0.13, 9.6, 6.6], [9.68, 1.98, 10.83], [6.75, 0.01, 0.86], [6.31, 2.69, 10.72], [11.01, 2.83, 8.99], [1.31, 1.33, 8.32], [6.9, 9.6, 9.45], [5.25, 3.77, 5.73], [9.15, 6.31, 4.68], [10.59, 2.87, 3.93], [5.88, 0.85, 3.78], [8.01, 0.7, 7.47], [7.74, 7.92, 7.19], [1.09, 3.94, 2.84], [2.19, 7.71, 5.48], [9.78, 2.2, 7.07], [6.74, 9.26, 3.14], [3.94, 11.29, 8.56], [3.05, 2.06, 4.43], [1.46, 10.36, 3.83], [5.11, 4.51, 0.57], [3.69, 5.64, 7.45], [8.4, 2.92, 2.94], [0.67, 10.71, 9.6], [1.47, 10.1, 0.42], [3.74, 5.36, 4.18], [8.97, 9.18, 0.16], [5.85, 6.21, 3.22], [1.65, 5.9, 10.59], [3.58, 10.43, 5.16], [0.89, 6.95, 7.99], [5.01, 1.04, 6.75], [6.8, 6.09, 0.2]]}}, "density": {"method": "It's an input.", "g_per_cm3": 2.6}, "pressure": {"method": "The static pressure at that density, in r²SCAN+rVV10 by our DFT code.", "known_error": "It was within 1.5 GPa of VASP's in 19 films. It depends on the quench, and isn't a prediction of a deposited film's stress.", "gpa": -3.9}, "thermal_conductivity": {"method": "Calculated by the harmonic theory of Allen and Feldman, in r²SCAN+rVV10 without spin, by our plane-wave PAW DFT code. That relaxed the cell's atoms again at its volume, to 0.003 eV/Å, and found its force constants by perturbation theory, at 500 eV and the k-point (¼, ¼, ¼). They were interpolated to 4×4×4 wavevectors. The long-ranged forces of the Born charges are left out in this cell, where the filled and empty levels at that k-point, which may be a defect's, lie within 0.5 eV, and the levels there are smeared by 0.05 eV. A mode's diffusivity sums its couplings to the others by the heat flux, and we gave that sum's delta function a Gaussian's standard deviation of 1.4 meV, which is four spacings of the lower half of the modes. The modes have Bose–Einstein statistics, and the structure is frozen at every temperature. Anharmonicity, the long free paths of sound waves, any electrons' heat and a film's interfaces are left out.", "known_error": "It failed its check, and can read far too low. For 17 films of silicon nitride, silicon and carbon at room temperature, it gave a median 0.7 of the measured value, and 0.4 to 1.0 for eight in ten. It told them apart no better than one constant does. Hydrogenated silicon came out at a third of the measured value, and a bulk diamond-like carbon at under a tenth. Three carbon films read 0.8 to 1.5 at room temperature, and 0.4 to 0.9 at 100 K.", "cautions": ["Some of these results are doubtful; see the notes after them."], "at_300_k_w_per_m_k": 0.906, "along_x_y_and_z_at_300_k_w_per_m_k": [0.84, 1.03, 0.849], "by_temperature_w_per_m_k": {"100 K": 0.431, "150 K": 0.639, "200 K": 0.77, "250 K": 0.853, "300 K": 0.906, "400 K": 0.968, "500 K": 1.0, "600 K": 1.02}, "notes_on_the_results": {"cautions": ["In this cell, halving or doubling the Gaussian changes the value at 100 K by 16%."]}}, "notes_on_the_results": {"remarks": ["1 of the 6 melts ended with crystallites or stacked layers, and is left out."]}, "run_times": ["r²SCAN+rVV10 relaxation, perturbation theory and Allen–Feldman sums in our DFT code (100 atoms): 527 s on 16 vCPUs (AMD EPYC)."]}